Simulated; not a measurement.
{"formula": "Rb3HIBr", "space_group": "C2/m", "property": "orbital make-up of the electronic states", "method": {"name": "r²SCAN+rVV10, with Löwdin's projections of the states", "program": "our DFT code", "known_error": "In our tests on 61 crystals, our DFT code and VASP agreed within 0.05 eV on a centre and 1 point on a share nine times in ten, but another choice of orbitals often changes a share by 10 to 60% of itself, and typically moves a centre by 0.1 eV, or by 0.3 for an early metal's d and 0.7 for a metal's p."}, "notes": ["Our DFT code projects the states on free atoms' orbitals, made orthogonal by Löwdin's method, and our own script averages over energy, so counts and shares are approximate.", "A shell's centre is the mean energy of the middle 80% of its filled states, over all its element's atoms, and its marks are the means around their 10% and 90% points. Its count includes its share of the bonds, so a formally empty shell has one too.", "Energies are from the valence-band top, and states are counted down to −12 eV, or −17 for Rb 4p, I 5p and Br 4p. A shell may have gaps between its marks, so its centre is a mean and needn't be a level. Weight in a distant band can pull a mark far out, and the centre too.", "The shares of the highest filled and the lowest empty state are means over any states that are degenerate with them. Those within 0.3 eV can differ, since a flatter band nearby can outweigh that state.", "These states are calculated without spin–orbit coupling, which would split Br 4p, I 5p and Rb 4p.", "The remaining notes are on the crystal's structure and ground state.", "The gap in r²SCAN+rVV10 is typically 20 to 30% too narrow, by our tests."], "caution": "Some of these results are doubtful; see the notes after them.", "structure": {"cell": {"a": 18.903, "b": 5.531, "c": 9.243, "beta": 104.15}, "sites": [["Rb", "4i", 0.0013, 0, 0.2683], ["Rb", "4i", 0.3427, 0, 0.6587], ["Rb", "4i", 0.3499, 0, 0.1906], ["H", "4i", 0.4965, 0, 0.7279], ["I", "4i", 0.1518, 0, 0.075], ["Br", "4i", 0.1537, 0, 0.5758]], "relaxed_in": "r²SCAN+rVV10", "starting_structure": "a calculated one from the Alexandria database"}, "values": {"filled_shells": {"Rb 4p": {"electrons_per_atom": 6.0, "centre_eV": -11.23, "lower_mark_eV": -11.4, "upper_mark_eV": -10.9}, "H 1s": {"electrons_per_atom": 1.6, "centre_eV": -0.44, "lower_mark_eV": -0.8, "upper_mark_eV": -0.1}, "I 5p": {"electrons_per_atom": 5.7, "centre_eV": -2.45, "lower_mark_eV": -2.8, "upper_mark_eV": -2.3}, "Br 4p": {"electrons_per_atom": 5.8, "centre_eV": -3.01, "lower_mark_eV": -3.2, "upper_mark_eV": -2.7}}, "shares_within_0.3_eV_of_the_valence_band_top_percent": {"H 1s": 84, "I 5p": 1, "Br 4p": 1, "the rest": 14}, "shares_within_0.3_eV_of_the_conduction_band_bottom_percent": {"H 1s": 6, "I 5p": 2, "Br 4p": 1, "the rest": 91}, "shares_of_the_highest_filled_state_percent": {"H 1s": 86, "the rest": 13}, "shares_of_the_lowest_empty_state_percent": {"H 1s": 7, "I 5p": 1, "Br 4p": 1, "the rest": 92}}, "ground_state": {"method": "r²SCAN+rVV10", "program": "our DFT code", "energy_above_hull_meV_per_atom": 51, "magnetic_order": "none"}, "notes_on_the_results": {"notes": ["The highest energy at which Rb 4p holds most of the states is −10.82 eV, and the next band begins 7.40 eV above that.", "The rest of the states lies in shells that aren't named, such as most elements' outer s, or in no orbital, as between the atoms. At the conduction-band bottom it is so large that the named shells are a poor description. Most metals' empty p shells aren't projected on, so their neighbours' counts and shares take in part of that weight."]}, "run_times": {"this_property": ["Our DFT code, r²SCAN+rVV10 single point with density of states (12 atoms, 75 k-points, 847-point k-mesh for the density of states): 69 s on 16 vCPUs (Intel Xeon)."]}}